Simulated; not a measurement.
{"formula": "YSb3S6", "space_group": "P2_1/m", "property": "effective masses", "method": {"name": "r²SCAN+rVV10 without spin–orbit coupling or phonons, as the bare bands' conductivity masses, averaged over each edge's carriers at 300 K", "program": "The DFT code and BoltzTraP2 26.3.1", "known_error": "In our tests against HSE06 with spin–orbit coupling, r²SCAN's mean masses were 8% off for the electrons of 12 semiconductors and 13% off for the holes of nine, which were mostly too light."}, "notes": ["A carrier's mass is the harmonic mean over directions.", "The distance to the next band is the least at one k-point, among the states within 0.1 eV of the edge.", "Spin–orbit coupling on its heavy atoms can change the masses markedly.", "Coordinates of k are in the reciprocal axes of the conventional cell.", "The remaining notes are on the crystal's structure and ground state.", "Without spin–orbit coupling, a narrow gap in r²SCAN+rVV10 of a compound of Sb, Te, Hg or Tl can be too wide as well as too narrow."], "values": {"electron_mass_mₑ": 0.59, "electron_masses_by_direction_mₑ": {"along b": 0.35, "at 7° from c": 0.55, "at 7° from the normal to the bc plane": 2.7}, "electron_density_of_states_mass_mₑ": 1.1, "effective_density_of_conduction_states_at_300_K_per_cm3": 2.9e+19, "conduction_bottom_at": "near k = (0.18, 0, 0.13)", "distance_to_the_next_conduction_band_eV": 0.4, "hole_mass_mₑ": 1.1, "hole_masses_by_direction_mₑ": {"along b": 0.76, "at 12° from [10−1]": 1.1, "at 10° from [101]": 1.7}, "hole_density_of_states_mass_mₑ": 1.6, "effective_density_of_valence_states_at_300_K_per_cm3": 5.3e+19, "valence_top_at": "near k = (0.18, 0, 0.13)", "distance_to_the_next_valence_band_eV": 0.31}, "structure": {"cell": {"a": 11.206, "b": 3.812, "c": 11.558, "beta": 98.69}, "sites": [["Y", "2e", 0.1843, 0.25, 0.0234], ["Sb", "2e", 0.3364, 0.25, 0.4092], ["Sb", "2e", 0.5785, 0.25, 0.1653], ["Sb", "2e", 0.9799, 0.25, 0.7054], ["S", "2e", 0.1178, 0.25, 0.4405], ["S", "2e", 0.2724, 0.25, 0.7925], ["S", "2e", 0.6259, 0.25, 0.4471], ["S", "2e", 0.6236, 0.25, 0.9643], ["S", "2e", 0.793, 0.25, 0.7915], ["S", "2e", 0.9573, 0.25, 0.1101]], "relaxed_in": "r²SCAN+rVV10", "starting_structure": "a calculated one from the Alexandria database"}, "ground_state": {"method": "r²SCAN+rVV10", "program": "dft", "energy_above_hull_meV_per_atom": 4, "magnetic_order": "none"}, "run_times": {"this_property": ["r²SCAN+rVV10 single point with band energies, 6 runs (20 atoms, 20 k-points): from 10 s (bands at 35 k-points) to 34 s (bands at 320 k-points) on 16 vCPUs (AMD EPYC), summing to 2.5 min.", "r²SCAN+rVV10 single point with band energies (20 atoms, 20 k-points, bands at 2 k-points): 15 s on 4 vCPUs (AMD EPYC).", "BoltzTraP2, band interpolation and Boltzmann transport (20 atoms, 5 bands, 597 irreducible k-points): 15 s on 4 vCPUs (AMD EPYC).", "Together these used 43 vCPU-minutes."]}}